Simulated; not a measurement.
{"property": "adsorption energy", "adsorbate": "TaF5", "adsorbate_name": "tantalum pentafluoride", "adsorbate_formula": "F5Ta", "surface": "bare monoclinic ZrO₂(-111)", "series": ["Adsorption of compounds of Ta on bare monoclinic ZrO₂(-111), changing the ligands", "Adsorption of TaF5 on bare oxides, changing the oxide"], "definition": "The energy of the slab with one adsorbate, less those of the relaxed clean slab and the free adsorbate, so that a negative one means binding. It has no zero-point, thermal or spin–orbit term.", "method": "Plane-wave PAW DFT, with a dipole correction and Gaussian smearing of 0.01 eV, extrapolated to none. r²SCAN+rVV10 relaxed the slabs at a cutoff of 570 eV with the Γ point. rev-vdW-DF2, RPBE-D3, HSE06-D3 and ωB97M-V are self-consistent single points on those structures, at 510 eV (570 for ωB97M-V). D3 is the dftd3 library's, with zero damping for RPBE and Becke–Johnson damping for HSE06. The free adsorbate is in a box, at Γ. The DFT code's cutoffs are the middle of a smooth edge, and its single points have its search for lower electronic states. The slab's runs have no spin, and that with the adsorbate was tested for a magnetic state.", "slab": "The slab was cut from the bulk crystal, with 3 trilayers, of which the lowest is held. Its back is bare and relaxed. Its cell has 72 O and 36 Zr, and one adsorbate on one side, which is 0.75 per nm².", "search": "The learned potential PET-MAD with D3 and another learned potential proposed poses from 208 starts and 48 further moves. DFT took a few steps in 10 trials, and went on to relax 5. The search was for the whole molecule, and didn't look for its reactions, whose products may lie much lower. Starts were put in contact, so a barrier may lie between the gas and a structure here.", "known_errors": "Against 25 measured energies of small molecules on bare MgO, TiO₂ and ZnO, r²SCAN+rVV10 passed our check. It missed them by 0.12 eV on average (20% of their mean), always binding too strongly, and changes between like cases by 0.08 eV (23%). The other methods' errors in the energies were 9% in rev-vdW-DF2, 17% in RPBE-D3, 24% in HSE06-D3 and 19% in ωB97M-V. None of those adsorbates had F or Ta, so this case counts as unchecked. In 76 adsorptions of molecules on silicon and, less often, its oxide and nitride, mostly weak ones, the mean differences from our values corrected to CCSD(T) were 8% (0.05 eV) for r²SCAN+rVV10, 10% for rev-vdW-DF2, 12% for ωB97M-V, 15% for RPBE-D3 and 17% for HSE06-D3. In 70 random cases, two searches that were at least as thorough as this one differed by over 0.05 eV in five (by up to 1.2 eV, or about 50%), and in a sixth only one of them found a minimum with the molecule whole. So a lower structure is missed in a few per cent or more. In 25 cases, 1.3 to 2 times the area moved the energy by 0.02 eV on average (1%), and 0.19 at most. In 27 cases on nine crystalline faces, a slab half as thick again moved it by 0.01 eV on average (1%) and 0.08 at most, but on rutile TiO₂(110) the thickness moved it by up to 0.3 eV (12%).", "notes": ["The energies count from a single molecule, but its vapour can be largely dimers or larger clusters, from which it would bind less strongly."], "adsorption_energy_eV": {"r²SCAN+rVV10": -3.47, "rev-vdW-DF2": -2.95, "RPBE-D3": -2.56, "HSE06-D3": -3.52, "ωB97M-V": -3.6}, "agreement": "The 5 functionals agree on the sign. They span 1.04 eV, or 30% of r²SCAN+rVV10's value.", "log10_of_the_desorption_rate_per_s": {"about": "Only an estimate, which takes the binding energy for the barrier. Its prefactor of 1e16 per second is assumed, and could be off by two or three powers of ten. Each 0.1 eV of error in the energy is about another, and r²SCAN+rVV10 mostly binds too strongly, so the true rate is probably higher, and may lie outside the range. A reaction may come first.", "150 °C": {"r²SCAN+rVV10": -25, "range_over_the_functionals": [-27, -14]}, "300 °C": {"r²SCAN+rVV10": -15, "range_over_the_functionals": [-16, -7]}}, "in_r²SCAN+rVV10": {"geometry": {"about": "A bond here is a distance within 0.4 Å of the sum of two covalent radii, or 0.3 Å with H.", "binding": "Its Ta is bonded to 1 O of the surface; 2 of its F are each bonded to 1 Zr of the surface.", "bonds_to_the_surface": {"adsorbate Ta (which had bonds to 5 F) to surface O (which had bonds to 2 Zr)": {"ang": [1.9], "bond_index_ICOBI": [0.97]}, "adsorbate F (which had bonds to 1 Ta) to surface Zr (which had bonds to 6 O)": {"ang": [2.19, 2.19], "bond_index_ICOBI": [0.34, 0.34]}}, "height_of_its_lowest_F_over_the_outermost_O_ang": 0.73, "its_most_changed_bonds_free_and_adsorbed_ang": {"Ta–F": [[1.842, 2.062], [1.877, 2.064], [1.842, 1.873], [1.877, 1.863]]}, "largest_move_in_the_slab_but_for_H_ang": {"O": 0.38}, "shortest_distance_to_its_periodic_images_ang": 8.31}, "parts_of_the_energy_eV": {"straining_the_slab": 1.46, "straining_the_adsorbate": 2.09, "joining_the_two_in_those_shapes": -7.02}, "rVV10's_term_within_the_whole_eV": -0.4, "bader_charges_e": {"net_on_the_adsorbate's_atoms": -0.27, "at_its_closest_bonds_before_and_after": {"adsorbate Ta (which had bonds to 5 F)": [3.2, 3.21], "surface O (which had bonds to 2 Zr)": [-1.21, -1.27], "adsorbate F (which had bonds to 1 Ta)": [-0.66, -0.75], "surface Zr (which had bonds to 6 O)": [2.65, 2.72]}}, "dipole_of_the_free_adsorbate_debye": 0.01, "shift_of_the_vacuum_level_on_adsorption_eV": 0.74, "vibrations": {"about": "Harmonic and unscaled. The slab is fixed but for atoms bonded to the adsorbate (unless 6.5 or more times as heavy as their partner), so some modes are partly the slab's. The zero-point change is with all of it fixed. The adsorbed list has only modes with over 12% of their kinetic energy on the adsorbate, so it may lack the Ta–O stretching against the surface, in which mostly the slab's lighter atom moves. Modes against the surface are rough, and those under 100 cm⁻¹ aren't listed.", "free_per_cm": [738, 713, 711, 660, 649, 280, 279, 237, 204, 203, 104, 102], "adsorbed_per_cm": [796, 688, 663, 657, 480, 444, 412, 360, 350, 315, 290, 275, 261, 246, 231, 219, 216, 201, 194, 178, 167, 121, 109, 101], "change_of_zero_point_energy_on_adsorption_eV": 0.03}, "other_relaxed_structures": [{"binding": "Its Ta is bonded to 2 O of the surface; 3 of its F are each bonded to 1 Zr of the surface.", "closest_bonds": ["adsorbate Ta (which had bonds to 5 F) to surface O (which had bonds to 2 Zr), 1.97 Å", "adsorbate Ta (which had bonds to 5 F) to surface O (which had bonds to 3 Zr), 2.09 Å"], "energy_from_the_same_zero_eV": -3.4}, {"binding": "It is split into F4Ta (bonded to the surface's O and Zr) and F (bonded to the surface's Zr). Within the adsorbate 1 Ta–F bond opened. Within the slab 1 Zr–O bond opened.", "energy_from_the_same_zero_eV": -3.11}], "structure": {"about": "In Å, from the slab's nearest atom, with z along the outward normal.", "cell_ang": [[11.97, 0.0, 0.0], [-4.981, 11.115, 0.0], [0.0, 0.0, 30.0]], "adsorbate": ["Ta 0.24 0.77 1.71", "F 1.02 2.39 0.69", "F 2.03 0.37 2.02", "F -0.11 2.08 3.01", "F -1.71 1.21 1.20", "F -0.32 -0.67 2.73"], "nearest_atoms_of_the_slab": ["O 0.00 0.00 0.00", "Zr -1.90 0.85 -0.95", "Zr 1.40 2.98 -1.38", "O -0.62 2.40 -1.33", "O -2.98 2.75 -0.55", "O 3.41 2.58 -0.68", "O 2.72 -1.04 -0.55", "O 0.27 4.77 -1.10", "O 1.84 0.99 -2.00", "O -3.00 -1.10 -0.58", "Zr 3.92 0.55 -1.21", "Zr 0.92 -1.00 -1.63", "Zr -1.76 4.25 -1.26"]}}, "orbital_levels_from_the_vacuum_eV": {"about": "A thin slab's edges differ from a thick crystal's, and may be those of either face. An empty level within 1.2 eV of the vacuum is left out.", "r²SCAN+rVV10": {"clean_slab_over_the_whole_zone": {"highest_filled": -6.85, "lowest_empty": -2.74}, "free_adsorbate": {"highest_filled": -10.66, "lowest_empty": -3.19}, "with_the_adsorbate_on_the_mesh": {"highest_filled": -7.62, "lowest_empty": -3.45, "shares_of_those_on_the_adsorbate": [0.0, 0.02]}}, "HSE06": {"clean_slab_over_the_whole_zone": {"highest_filled": -7.54, "lowest_empty": -2.34}, "free_adsorbate": {"highest_filled": -11.84, "lowest_empty": -2.84}, "with_the_adsorbate_on_the_mesh": {"highest_filled": -8.35, "lowest_empty": -3.09, "shares_of_those_on_the_adsorbate": [0.0, 0.02]}}}, "runs_below": "They are those on the slab with its adsorbate, and any that ran out of memory. The references' had like inputs, and are left out with their warnings. The first steps were stopped after six on purpose, which the DFT code can call a failure.", "run_times": ["relaxations with a learned potential, and not DFT (114 atoms): 28 s on one shared H100.", "search for poses with the learned potential PET-MAD-S 1.6.0 and D3 (114 atoms): 791 s on 16 vCPUs (AMD EPYC).", "r²SCAN+rVV10 first steps from several poses in the DFT code, 3 runs (114 atoms): 448 to 722 s each on 8 vCPUs (Intel Xeon).", "r²SCAN+rVV10 relaxation, 2 runs (114 atoms): 83 to 199 s each on 8 vCPUs (AMD EPYC, Intel Xeon).", "r²SCAN+rVV10 forces at displaced structures, for vibrations, in the DFT code (114 atoms): 2,533 s on 8 vCPUs (Intel Xeon).", "r²SCAN+rVV10 single point, 3 runs (114 atoms): 244 to 566 s each on 8 vCPUs (AMD EPYC, Intel Xeon).", "rev-vdW-DF2 and RPBE single points (114 atoms): 102 s on 8 vCPUs (Intel Xeon).", "HSE06 single point (114 atoms): 624 s on 8 vCPUs (Intel Xeon).", "run in the DFT code that needed more memory: 1,432 s on 8 vCPUs (Intel Xeon).", "ωB97M-V single point (114 atoms): 2,153 s on 16 vCPUs (Intel Xeon)."]}